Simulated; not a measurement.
{"formula": "Ag2CdSiTe3Se", "space_group": "Cm", "property": "piezoelectric response", "method": {"name": "r²SCAN+rVV10, from the Berry phases and stresses of strained cells, the Born charges and the vibrations at Γ, at 0 K, with the response to a field in r²SCAN", "program": "dft", "known_error": "In our tests of r²SCAN on three crystals like wurtzite, d₃₃ was 2 to 20% from the measured one, and a soft crystal's coefficients, or those whose electrons' and atoms' parts largely cancel, can be much further off."}, "notes": ["The coefficients are the independent ones of one domain, in Voigt's notation, with x along a and y in the plane of a and b. e is for a held strain, and d for a free crystal.", "The values leave out spin–orbit coupling.", "The remaining notes are on the crystal's structure and ground state.", "r²SCAN+rVV10 puts Cu's and Ag's filled d levels too high, so such a compound's gap is typically 0.6 to 1.1 eV too narrow, and can close.", "With spin–orbit coupling a gap in r²SCAN+rVV10 is usually too narrow, so it needn't be nearer the real one than the gap without."], "caution": "Some of these results are doubtful; see the notes after them.", "values": {"largest_longitudinal_e_C_per_m2": 0.2, "largest_longitudinal_d_pC_per_N": 5.2, "largest_shear_d_pC_per_N": 8.0, "size_of_hydrostatic_d_pC_per_N": 0.6, "largest_longitudinal_g_mV_m_per_N": 50.9, "largest_thickness_coupling_k2_percent": 0.6, "largest_shear_thickness_coupling_k2_percent": 1.2, "largest_clamped_film_e31f_C_per_m2": 0.2, "largest_harvesting_figure_GPa": 0.4, "e_C_per_m2": {"e11": 0.06, "e12": -0.06, "e13": -0.02, "e15": -0.15, "e24": 0.13, "e26": 0.02, "e31": -0.13, "e32": 0.11, "e33": -0.03, "e35": 0.01}, "d_pC_per_N": {"d11": 1.8, "d12": -1.0, "d13": -0.6, "d15": -7.6, "d24": 7.7, "d26": 2.2, "d31": -2.8, "d32": 3.1, "d33": -0.9, "d35": 0.6}, "elastic_constants_GPa": {"C11": 68.4, "C12": 30.7, "C13": 40.2, "C22": 72.5, "C23": 40.8, "C33": 56.6, "C44": 16.7, "C55": 19.0, "C66": 8.7, "C15": 1.3, "C25": 2.5, "C35": 2.3, "C46": -0.1}}, "structure": {"cell": {"a": 8.649, "b": 8.768, "c": 7.509, "beta": 124.24}, "sites": [["Ag", "4b", 0, 0.2339, 0], ["Cd", "2a", 0.508, 0, 0.4807], ["Si", "2a", 0.0165, 0, 0.4788], ["Te", "2a", 0.6615, 0, 0.2288], ["Te", "4b", 0.1205, 0.2275, 0.7269], ["Se", "2a", 0.1258, 0, 0.262]], "relaxed_in": "r²SCAN+rVV10", "starting_structure": "a calculated one from the Open Quantum Materials Database"}, "ground_state": {"method": "r²SCAN+rVV10", "program": "dft", "energy_above_hull_meV_per_atom": 41, "magnetic_order": "none"}, "notes_on_the_results": {"notes": ["The longitudinal e is largest in size along (x, y, z) = (−0.84, 0.00, 0.55), at −0.20 C/m². Of that, +0.67 comes from the electrons with the atoms held, and −0.87 from the atoms' shifts, to which the vibration at 116 cm⁻¹ (32% Ag, 31% Cd and 29% Te, by kinetic energy) gives −0.47.", "A plate's most nearly longitudinal thickness vibration has a coupling k² of up to 0.6%, with the plate's normal along (x, y, z) = (−0.82, 0.00, 0.57). Along it, the static permittivity with the cell held is 11.3, and the stiffness against stretching is 68 GPa. A shear thickness vibration's k² is up to 1.2%, with the normal along (x, y, z) = (−0.51, −0.51, 0.69). Its motion is along (x, y, z) = (−0.70, 0.71, 0.02), with an e of 0.15 C/m² in size and a stiffness at zero field of 19.4 GPa. The static permittivity along that normal is 11.2.", "In a film that its substrate holds in the plane, the transverse coefficient e₃₁,f, which is the charge on its faces for a stretch in the plane, is up to 0.20 C/m² in size, with the film's normal along (x, y, z) = (−0.85, 0.00, 0.53). With that normal, e₃₁,f is +0.20 C/m² for a stretch along (x, y, z) = (0.00, 1.00, 0.00), against +0.18 for one across that. Of the +0.20, −0.58 comes from the electrons with the atoms held, and +0.78 from the atoms' shifts, to which the vibration at 116 cm⁻¹ (32% Ag, 31% Cd and 29% Te, by kinetic energy) gives +0.41. The harvesting figure e₃₁,f²/ε is up to 0.4 GPa, with the normal along (x, y, z) = (−0.84, 0.00, 0.54), where the film's relative permittivity is 11.4.", "In size, the largest longitudinal d is 5.2 pC/N, along (x, y, z) = (−0.85, 0.00, 0.53). The largest voltage coefficient g of a plate with electrodes on its faces, which is d over the free crystal's permittivity, both along its normal, is 50.9 mV m/N, along (x, y, z) = (−0.83, 0.00, 0.55). The largest shear coefficient of any cut is 8.0 pC/N in size, with the field along (x, y, z) = (−0.53, −0.53, 0.67), and the shear in a plane that contains the field. The hydrostatic coefficient, which is the polarisation that an equal pressure on all sides gives, is 0.6 pC/N in size.", "The electrons' and the atoms' parts largely cancel, so e and the figures that follow from it are rough."]}, "run_times": {"this_property": ["r²SCAN+rVV10 finite-difference Γ-point phonons with their ground state (8 atoms, 180 k-points): 3.7 min on 16 vCPUs (AMD EPYC).", "r²SCAN DFPT permittivity and Born charges with their ground state (8 atoms, 180 k-points, further k-points of its own for the field's response): 2.1 min on 16 vCPUs (AMD EPYC).", "r²SCAN+rVV10 single point with Berry-phase polarisation, 9 runs (8 atoms, 384 k-points): 54 to 97 s each on 16 vCPUs (AMD EPYC), summing to 11 min.", "Together these used 4.5 vCPU-hours."]}}